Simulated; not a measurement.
{"series": "Loss of F from ZrF3Z as a radical, in the gas", "what_changes": "the ligand Z, which stays", "about": "These values are gathered from the members' own records, and the series may have further members that aren't given here. A pair of members is compared in the methods that have both. The methods disagree on it if two put it in opposite orders, each by more than any stated margin, and it's otherwise too close to tell if one is within that margin. Signs are counted likewise. A percentage is null where the mean size is within the margin. Agreement between methods doesn't show that they're right.", "quantities": [{"quantity": "the reaction's enthalpy at 298 K, in kJ/mol", "methods_and_checks": ["Single points, in Gaussian bases, on PBE0-D3(BJ) structures, with shared vibrational and spin–orbit terms. CCSD(T) is in a triple-zeta basis, with MP2's correction to quadruple zeta. A member may never have been made. The check that follows covers only the members that are marked as within it. On 30 measured transition metals' bond enthalpies (nearly all to F, Cl or methyl, and none of them to Zr or Hf), ωB97M-V is off by a mean of 18 kJ/mol (4.8%), and passes the marks that were set beforehand."], "members": [{"member": "ZrCpF3 (Z = Cp)", "ωB97M-V": 625.2, "PBE0-D3(BJ)": 610.4, "r²SCAN-D4": 626.0, "ωB97M(2)": 623.2, "CCSD(T)": 622.7}, {"member": "Zr(MeCp)F3 (Z = MeCp, methylcyclopentadienyl)", "ωB97M-V": 627.5, "PBE0-D3(BJ)": 611.8, "r²SCAN-D4": 627.5, "ωB97M(2)": 625.5, "CCSD(T)": 624.7}, {"member": "ZrF4 (Z = F)", "ωB97M-V": 651.7, "PBE0-D3(BJ)": 638.2, "r²SCAN-D4": 650.7, "ωB97M(2)": 648.6, "CCSD(T)": 650.5}, {"member": "ZrF3Cl (Z = Cl)", "ωB97M-V": 643.6, "PBE0-D3(BJ)": 631.2, "r²SCAN-D4": 645.0, "ωB97M(2)": 641.2, "CCSD(T)": 641.9}, {"member": "ZrF3(OH) (Z = OH, hydroxo)", "ωB97M-V": 651.3, "PBE0-D3(BJ)": 637.0, "r²SCAN-D4": 649.1, "ωB97M(2)": 647.2, "CCSD(T)": 648.9}], "agreement": {"margin": 4.0, "all methods": {"on_each_member's_sign": {"agree": 5, "disagree": 0}, "on_each_pair's_order": {"agree": 8, "disagree": 0, "too_close_to_tell": 2}}, "PBE0-D3(BJ) against ωB97M-V": {"on_each_member's_sign": {"agree": 5, "disagree": 0}, "on_each_pair's_order": {"agree": 8, "disagree": 0, "too_close_to_tell": 2}, "mean_difference": -14.1, "mean_absolute_difference_as_percent_of_the_mean_size": 2.2, "mean_absolute_difference_in_changes_between_members_as_percent_of_their_mean_size": 10.3}, "r²SCAN-D4 against ωB97M-V": {"on_each_member's_sign": {"agree": 5, "disagree": 0}, "on_each_pair's_order": {"agree": 8, "disagree": 0, "too_close_to_tell": 2}, "mean_difference": -0.2, "mean_absolute_difference_as_percent_of_the_mean_size": 0.2, "mean_absolute_difference_in_changes_between_members_as_percent_of_their_mean_size": 11.7}, "ωB97M(2) against ωB97M-V": {"on_each_member's_sign": {"agree": 5, "disagree": 0}, "on_each_pair's_order": {"agree": 8, "disagree": 0, "too_close_to_tell": 2}, "mean_difference": -2.72, "mean_absolute_difference_as_percent_of_the_mean_size": 0.4, "mean_absolute_difference_in_changes_between_members_as_percent_of_their_mean_size": 6.9}, "CCSD(T) against ωB97M-V": {"on_each_member's_sign": {"agree": 5, "disagree": 0}, "on_each_pair's_order": {"agree": 8, "disagree": 0, "too_close_to_tell": 2}, "mean_difference": -2.12, "mean_absolute_difference_as_percent_of_the_mean_size": 0.3, "mean_absolute_difference_in_changes_between_members_as_percent_of_their_mean_size": 5.2}}}, {"quantity": "the length of the bond that breaks, in Å", "methods_and_checks": ["Relaxed in PBE0-D3(BJ), in the DFT code. On 33 measured gas-phase bond lengths, PBE0-D3(BJ) is off by a mean of 0.009 Å (0.5%), and passes the marks that were set beforehand."], "members": [{"member": "ZrCpF3 (Z = Cp)", "PBE0-D3(BJ)": 1.911}, {"member": "Zr(MeCp)F3 (Z = MeCp, methylcyclopentadienyl)", "PBE0-D3(BJ)": 1.914}, {"member": "ZrF4 (Z = F)", "PBE0-D3(BJ)": 1.891}, {"member": "ZrF3Cl (Z = Cl)", "PBE0-D3(BJ)": 1.884}, {"member": "ZrF3(OH) (Z = OH, hydroxo)", "PBE0-D3(BJ)": 1.901}]}]}